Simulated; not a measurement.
{"formula": "MnAuAl", "space_group": "P4/mmm", "property": "magnetic ground state among collinear orders", "method": {"name": "r²SCAN", "program": "dft", "known_error": "On metals of V to Ni other than oxides and halides in our tests, it told rightly whether a magnet has a net moment or is an antiferromagnet in 82 of 96, made strong magnets' net moments 14% too large on average, and gave moments to 13 of 22 that have no magnetic order. Its competing phases and elements may have used any of our builds. Put on one zero, their energies agreed within 0.13 meV per atom in nine of ten, but about one magnetic run in fifty ended in another state."}, "notes": ["The moments are spins alone, and a site's is that within a sphere whose radius is about 0.4 of its atom's shortest bond.", "A label such as Mn1 counts that element's sites, in the structure's order.", "The values with spin–orbit coupling rest on a further run, with no atom moved and the spins started along c. All the others leave it out.", "Moments that are too large can reverse the polarisation's sign, as they do in iron.", "In our tests r²SCAN made most magnetic metals' net moments too large, a few by over half. A weak moment can be several times too large, and even a large one may not be real.", "r²SCAN's large moments on Mn made several metals' volumes over 5% too large in our tests."], "caution": "Some of these results are doubtful; see the notes after them.", "structure": {"cell": {"a": 2.98, "c": 10.411}, "sites": [["Mn", "1a", 0, 0, 0], ["Mn", "1d", 0.5, 0.5, 0.5], ["Au", "2g", 0, 0, 0.3184], ["Al", "2h", 0.5, 0.5, 0.1533]], "relaxed_in": "r²SCAN", "starting_structure": "a calculated one from the Open Quantum Materials Database"}, "values": {"magnetic_order": "ferromagnetic", "kind_of_order_is_decided_in_this_method": false, "net_moment_μB_per_formula_unit": 3.67, "magnetisation_T": 0.93, "site_moments_μB": {"Mn1": 3.18, "Mn2": 4.21, "Al": -0.08}, "spin_polarisation_at_fermi_level_percent": -19, "with_spin_orbit": {"sizes_of_spin_moments_μB": {"Mn": {"from": 3.16, "to": 4.2}}, "net_spin_moment_μB_per_formula_unit": 3.63}, "without_it_on_the_same_k_points": {"sizes_of_spin_moments_μB": {"Mn": {"from": 3.16, "to": 4.2}}, "net_spin_moment_μB_per_formula_unit": 3.64}, "list_of_orders": [{"order": "parallel spins", "energy_meV_per_magnetic_atom": 0}, {"order": "spins opposed in none of the Mn1–Mn1 pairs at 2.98 Å, none of the Mn2–Mn2 pairs at 2.98 Å and half of the Mn1–Mn2 pairs at 5.62 Å", "energy_meV_per_magnetic_atom": 2.6}, {"order": "spins opposed in none of the Mn1–Mn1 pairs at 2.98 Å, none of the Mn2–Mn2 pairs at 2.98 Å and all of the Mn1–Mn2 pairs at 5.62 Å", "energy_meV_per_magnetic_atom": 13.2}, {"order": "spins opposed in all of the Mn1–Mn1 pairs at 2.98 Å, none of the Mn2–Mn2 pairs at 2.98 Å and half of the Mn1–Mn2 pairs at 5.62 Å", "energy_meV_per_magnetic_atom": 103}]}, "ground_state": {"method": "r²SCAN", "program": "dft", "energy_above_hull_meV_per_atom": 99}, "notes_on_the_results": {"notes": ["By their coarse meshes of k-points, the list's energies can be several meV off.", "The polarisation is averaged over about 0.1 eV, and is negative since it favours the minority spin.", "The magnetic order is undecided, since the lowest states are too close to rank with confidence. One of them has opposed spins and no net moment, and the values are for another.", "This is the lowest state found from eight collinear starts. The list's distances and energies, per Mn, are from rougher runs with fewer k-points, on the structure relaxed from parallel spins. With the two compared states relaxed and with the full k-points, the best other state lies 2.6 meV per Mn higher. The list leaves out further states, from +28 up."]}}